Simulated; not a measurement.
{"formula": "Hf2ZrIr3", "space_group": "Cmmm", "property": "orbital make-up of the electronic states", "method": {"name": "r²SCAN, with Löwdin's projections of the states", "program": "our DFT code", "known_error": "In our tests on 61 crystals, our DFT code and VASP agreed within 0.05 eV on a centre and 1 point on a share nine times in ten, but another choice of orbitals often changes a share by 10 to 60% of itself, and typically moves a centre by 0.1 eV, or by 0.3 for an early metal's d and 0.7 for a metal's p."}, "notes": ["Our DFT code projects the states on free atoms' orbitals, made orthogonal by Löwdin's method, and our own script averages over energy, so counts and shares are approximate.", "A shell's centre is the mean energy of the middle 80% of its filled states, over all its element's atoms, and its marks are the means around their 10% and 90% points. Its count includes its share of the bonds, so a formally empty shell has one too.", "Energies are from the Fermi level, and states are counted down to −12 eV, or −17 for Hf 5d and Zr 4d. A shell may have gaps between its marks, so its centre is a mean and needn't be a level. Weight in a distant band can pull a mark far out, and the centre too.", "Densities of states are of both spins, and are converged to about 5%, except beside narrow peaks and in dips. Those at the Fermi level are averaged over about 0.1 eV, so beside a steep edge they take in its tail.", "The rest of the states lies in shells that aren't named, such as most elements' outer s, or in no orbital, as between the atoms. Most metals' empty p shells aren't projected on, so their neighbours' counts and shares take in part of that weight.", "These states are calculated without spin–orbit coupling, which would split Hf 5d and Ir 5d."], "values": {"filled_shells": {"Hf 5d": {"electrons_per_atom": 2.9, "centre_eV": -3.65, "lower_mark_eV": -5.7, "upper_mark_eV": -0.9}, "Zr 4d": {"electrons_per_atom": 2.9, "centre_eV": -3.23, "lower_mark_eV": -5.5, "upper_mark_eV": -0.4}, "Ir 5d": {"electrons_per_atom": 8.0, "centre_eV": -3.51, "lower_mark_eV": -5.2, "upper_mark_eV": -1.7}}, "states_at_the_fermi_level_per_eV_per_atom": 0.64, "mean_states_per_eV_per_atom_in_ranges_from_the_fermi_level": {"−1.5 to 0 eV": 0.44, "−0.3 to 0 eV": 0.58, "0 to 0.3 eV": 0.76, "0 to 1.5 eV": 0.95}, "shares_at_the_fermi_level_percent": {"Ir 5d": 35, "Hf 5d": 25, "Zr 4d": 25, "the rest": 15}, "states_at_the_fermi_level_per_eV_per_atom_of_its_element": {"Hf 5d": 0.49, "Zr 4d": 0.96, "Ir 5d": 0.45}}, "structure": {"cell": {"a": 4.727, "b": 14.532, "c": 3.067}, "sites": [["Hf", "4i", 0, 0.3362, 0], ["Zr", "2a", 0, 0, 0], ["Ir", "2c", 0.5, 0, 0.5], ["Ir", "4j", 0, 0.1769, 0.5]], "relaxed_in": "r²SCAN", "starting_structure": "a calculated one from the Alexandria database"}, "ground_state": {"method": "r²SCAN", "program": "our DFT code", "energy_above_hull_meV_per_atom": 110, "magnetic_order": "none"}, "notes_on_the_results": {"notes": ["Within 1.5 eV of the Fermi level the density of states, per eV and atom and averaged over about 0.1 eV, is highest (1.16) at +1.25 eV. Within 1.5 eV of the Fermi level it is lowest (0.25) at −1.05 eV."]}, "run_times": {"this_property": ["Our DFT code, r²SCAN single point with density of states (6 atoms, 768 k-points, 4,725-point k-mesh for the density of states): 44 s on 16 vCPUs (Intel Xeon)."]}}